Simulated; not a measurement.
{"formula": "C10H14Br2Ru", "space_group": "P-1", "property": "orbital make-up of the electronic states", "method": {"name": "r²SCAN+rVV10, with Löwdin's projections of the states", "program": "our DFT code", "known_error": "In our tests on 61 crystals, our DFT code and VASP agreed within 0.05 eV on a centre and 1 point on a share nine times in ten, but another choice of orbitals often changes a share by 10 to 60% of itself, and typically moves a centre by 0.1 eV, or by 0.3 for an early metal's d and 0.7 for a metal's p."}, "notes": ["Our DFT code projects the states on free atoms' orbitals, made orthogonal by Löwdin's method, and our own script averages over energy, so counts and shares are approximate.", "A shell's centre is the mean energy of the middle 80% of its filled states, over all its element's atoms, and its marks are the means around their 10% and 90% points. Its count includes its share of the bonds, so a formally empty shell has one too.", "Energies are from the valence-band top, and states are counted down to −12 eV, or −17 for C 2p and Br 4p. A shell may have gaps between its marks, so its centre is a mean and needn't be a level. Weight in a distant band can pull a mark far out, and the centre too.", "The shares of the highest filled and the lowest empty state are means over any states that are degenerate with them. Those within 0.3 eV can differ, since a flatter band nearby can outweigh that state.", "The rest of the states lies in shells that aren't named, such as most elements' outer s, or in no orbital, as between the atoms. Most metals' empty p shells aren't projected on, so their neighbours' counts and shares take in part of that weight.", "These states are calculated without spin–orbit coupling, which would split Br 4p.", "The remaining notes are on the crystal's structure and ground state.", "In a crystal of molecules, the gap in r²SCAN+rVV10 was typically 35 to 45% narrower than by G₀W₀ in our tests."], "caution": "The crystal's structure or ground state is in some doubt; see the notes after the results.", "values": {"filled_shells": {"Ru 4d": {"electrons_per_atom": 6.7, "centre_eV": -1.58, "lower_mark_eV": -4.6, "upper_mark_eV": -0.1}, "C 2p": {"electrons_per_atom": 3.2, "centre_eV": null, "lower_mark_eV": null, "upper_mark_eV": -3.0}, "H 1s": {"electrons_per_atom": 0.6, "centre_eV": -5.46, "lower_mark_eV": -8.3, "upper_mark_eV": -3.6}, "Br 4p": {"electrons_per_atom": 5.4, "centre_eV": -2.04, "lower_mark_eV": -3.7, "upper_mark_eV": -0.3}}, "shares_within_0.3_eV_of_the_valence_band_top_percent": {"Ru 4d": 49, "Br 4p": 35, "C 2p": 13, "H 1s": 1, "the rest": 1}, "shares_within_0.3_eV_of_the_conduction_band_bottom_percent": {"Ru 4d": 52, "C 2p": 24, "Br 4p": 16, "H 1s": 3, "the rest": 5}, "shares_of_the_highest_filled_state_percent": {"Ru 4d": 52, "Br 4p": 34, "C 2p": 12, "H 1s": 2, "the rest": 1}, "shares_of_the_lowest_empty_state_percent": {"Ru 4d": 55, "C 2p": 23, "Br 4p": 13, "H 1s": 3, "the rest": 7}}, "structure": {"cell": {"a": 7.702, "b": 8.396, "c": 9.524, "alpha": 89.67, "beta": 75.18, "gamma": 68.75}, "sites": [["Ru", "2i", 0.1473, 0.48, 0.2976], ["C", "2i", 0.0362, 0.8604, 0.1679], ["C", "2i", 0.1854, 0.6893, 0.1744], ["C", "2i", 0.2179, 0.5483, 0.0772], ["C", "2i", 0.2669, 0.8118, 0.383], ["C", "2i", 0.2956, 0.6652, 0.2793], ["C", "2i", 0.3526, 0.3802, 0.0822], ["C", "2i", 0.3772, 0.2351, 0.9788], ["C", "2i", 0.4248, 0.4977, 0.2859], ["C", "2i", 0.4534, 0.3531, 0.1913], ["C", "2i", 0.4161, 0.8229, 0.7906], ["H", "2i", 0.05, 0.151, 0.9033], ["H", "2i", 0.0589, 0.0825, 0.7242], ["H", "2i", 0.1048, 0.9511, 0.1256], ["H", "2i", 0.1321, 0.5676, -0.0003], ["H", "2i", 0.1301, 0.8461, 0.4681], ["H", "2i", 0.3084, 0.2838, 0.8921], ["H", "2i", 0.3121, 0.1484, 0.0353], ["H", "2i", 0.2773, 0.8589, 0.8737], ["H", "2i", 0.2627, 0.9262, 0.3262], ["H", "2i", 0.3842, 0.778, 0.4354], ["H", "2i", 0.3867, 0.8274, 0.6845], ["H", "2i", 0.5308, 0.1612, 0.9292], ["H", "2i", 0.4985, 0.4753, 0.3713], ["H", "2i", 0.5213, 0.0818, 0.1982], ["Br", "2i", 0.0525, 0.6845, 0.752], ["Br", "2i", 0.1705, 0.3112, 0.5262]], "relaxed_in": "r²SCAN+rVV10", "starting_structure": "a measured one from the Crystallography Open Database"}, "ground_state": {"method": "r²SCAN+rVV10", "program": "our DFT code", "energy_above_hull_meV_per_atom": 58, "magnetic_order": "none"}, "notes_on_the_results": {"notes": ["Part of C 2p lies far down, among the s bands, which pull its lower mark down to −11.6 eV, and can pull its centre too, which comes out at −5.96 eV, so neither is given as a value.", "The remaining notes are on the crystal's structure and ground state.", "The crystal's relaxation moved far from the starting structure."]}, "run_times": {"this_property": ["Our DFT code, r²SCAN+rVV10 single point with density of states (54 atoms, 48 k-points, 336-point k-mesh for the density of states): 83 s on 16 vCPUs (AMD EPYC)."]}}